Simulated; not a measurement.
{"material": "amorphous Ge₁₂Sb₁₁Te₇₇", "family": "selector and phase-change alloys", "design": {"base": "Te", "second": "Ge", "second_percent": 12, "third": "Sb", "third_percent": 11, "fourth": null, "fourth_percent": 0}, "nominal_atomic_percent": {"Ge": 12.0, "Sb": 11.0, "Te": 77.0}, "method": "One cell of this glass, which learned potentials quenched from the melt and DFT then relaxed. One cell's values scatter about the glass's. The melts were cooled under a load, which was chosen to bring six trial glasses near their measured densities. So fast a quench leaves more disorder than a real glass has, and the composition may really crystallise or unmix. VASP then calculated the cells in r²SCAN+rVV10 at one k-point, without spin. A cell counts as relaxed if no force is over 0.15 eV/Å. A learned potential proposes how the ions follow a strain or a field, and directions in which it slides are pinned. That can leave one cell's modulus a fifth too high. The moduli are Voigt's averages, an upper bound. Neighbours are counted within 0.4 Å of the sum of their covalent radii but not across four-membered rings, and their means are over the atoms. The mean bond length averages each kind of bond's median. The formation energy is from the elements' crystals and molecules, whose runs had their own cutoff and k-meshes, with no correction. The electrons' responses are plain r²SCAN's. The spectrum is of independent electrons on a finer mesh, with the empty bands raised by HSE06's shift. Tauc's line is fitted where α is 100,000 to 400,000 per cm. The index is at 1550 nm, from that spectrum alone. The index leaves out the defects' absorption, below the Tauc gap or under 0.25 eV in r²SCAN. A nearly gapless cell's index can be a fifth from the others'.", "check_against_measurements": {"summary": "Against measurements on chalcogenide films and glasses, this method's mean error, and its root-mean-square error in a change, were: density 3% low and 4% (32 cases, and 1 with no value); Young's modulus 14% low and 20% (32 cases); index 7% high and 11% (18 cases); dielectric constant κ 4% high and 24% (8 cases, and 2 with no value); Tauc gap 22% low and 29% (27 cases). Over amorphous materials of all sorts, they were 1% high and 2% for 50 bond lengths, and 1% high and 13% for 53 coordination numbers. Between like materials the Tauc gap did no better than predicting no change. There were too few cases to judge dielectric constant κ. No formation energy or thermal conductivity was compared.", "properties": {"density": {"bar": "met", "least_change_taken_as_resolved": "10%"}, "Young's modulus": {"bar": "missed, with an error in a change of 20%, against a bar of 13% and 44% for predicting no change", "least_change_taken_as_resolved": "22%"}, "refractive index": {"bar": "missed, with an error in a change of 11%, against a bar of 3.5% and 22% for predicting no change", "least_change_taken_as_resolved": "13%"}, "mean bond length": {"bar": "missed, with an error in a change of 2.7% among films, against a bar of 2% and 22% for predicting no change", "least_change_taken_as_resolved": "4%"}, "mean coordination number": {"bar": "missed, with an error in a change of 13% (15% among films), against a bar of 10% and 69% for predicting no change", "least_change_taken_as_resolved": "17%"}}, "failed": {"Tauc gap, between like materials": "an error in a change of 29%, against a bar of 9% and 24% for predicting no change"}}, "atoms_in_the_cell": {"Ge": 12, "Sb": 12, "Te": 78}, "density_g_per_cm3": 5.651, "youngs_modulus_gpa": 19.224, "mean_coordination": 2.667, "mean_bond_length_angstrom": 2.827, "formation_energy_ev_per_atom": 0.065, "refractive_index": 4.886, "tauc_gap_ev": 0.547, "bulk_modulus_gpa": 16.537, "shear_modulus_gpa": 7.359, "hse06_gap_between_levels_at_gamma_ev": 0.312, "failures": ["It gave no response to a field. Its gap in r²SCAN is under 0.25 eV, which is too narrow for a finite field."], "structure_from_the_learned_potential": {"cubic_cell_side_angstrom": 15.089, "positions_angstrom": {"Ge": [[3.381, 14.681, 14.632], [10.331, 13.257, 2.337], [14.137, 3.384, 2.409], [0.045, 3.284, 9.688], [3.999, 0.179, 9.553], [8.422, 10.906, 4.712], [2.62, 3.159, 2.509], [9.176, 3.601, 4.133], [14.611, 8.682, 13.865], [8.136, 6.997, 4.138], [10.818, 1.498, 1.268], [13.204, 10.575, 1.901]], "Sb": [[0.036, 6.843, 8.848], [8.324, 14.56, 8.946], [0.787, 1.13, 5.269], [0.637, 14.747, 11.102], [11.318, 7.436, 12.559], [1.337, 5.26, 5.336], [2.727, 8.546, 2.511], [12.617, 14.775, 7.582], [10.02, 13.412, 13.303], [9.05, 14.715, 4.252], [3.794, 11.513, 7.786], [9.818, 9.672, 1.188]], "Te": [[0.864, 1.236, 2.168], [12.017, 9.882, 7.998], [6.344, 13.125, 7.243], [14.135, 3.605, 5.182], [13.603, 8.614, 11.395], [3.291, 7.32, 11.339], [0.478, 2.875, 13.625], [11.795, 14.464, 10.559], [13.229, 6.368, 14.665], [4.572, 11.714, 1.069], [5.691, 10.186, 9.674], [6.928, 12.848, 3.735], [3.853, 10.652, 3.942], [4.232, 2.017, 14.04], [5.273, 7.558, 9.131], [7.6, 6.05, 11.76], [2.722, 1.915, 11.062], [0.633, 11.278, 14.101], [3.313, 3.149, 5.009], [1.075, 5.183, 1.962], [5.001, 2.742, 1.515], [8.26, 1.084, 1.092], [1.942, 4.823, 8.15], [1.706, 6.859, 13.736], [10.082, 1.577, 10.358], [4.373, 6.462, 3.344], [2.028, 9.819, 11.131], [8.37, 5.184, 2.25], [2.425, 13.697, 5.86], [13.559, 14.521, 4.739], [3.234, 12.896, 10.225], [13.907, 8.201, 2.771], [7.601, 10.556, 7.281], [14.215, 7.487, 6.222], [5.17, 4.929, 12.693], [9.959, 7.857, 8.144], [6.647, 9.878, 13.406], [11.234, 1.994, 3.818], [12.106, 10.419, 14.627], [10.592, 7.395, 5.001], [8.752, 2.024, 7.348], [0.388, 11.824, 1.835], [6.97, 6.064, 6.291], [14.989, 5.252, 12.289], [9.224, 8.831, 10.679], [15.05, 12.048, 4.918], [8.965, 0.965, 13.412], [11.603, 6.971, 1.844], [10.149, 13.319, 6.525], [7.982, 12.659, 11.387], [11.269, 4.904, 11.274], [10.181, 4.861, 6.214], [4.353, 0.527, 7.008], [1.545, 9.657, 8.391], [1.307, 9.193, 5.231], [12.164, 14.387, 0.809], [11.344, 11.181, 3.706], [6.311, 0.707, 10.74], [11.891, 3.401, 14.976], [0.213, 1.002, 8.221], [7.122, 2.261, 5.022], [8.052, 4.311, 9.502], [4.19, 8.79, 14.948], [13.012, 4.85, 8.752], [8.547, 12.336, 0.568], [9.579, 4.573, 13.719], [14.16, 12.225, 11.012], [3.438, 14.089, 2.07], [13.664, 1.503, 11.99], [5.173, 6.144, 0.168], [5.516, 3.265, 9.639], [7.179, 9.147, 3.103], [14.096, 12.334, 8.178], [0.857, 14.329, 13.973], [4.553, 7.406, 6.076], [10.521, 11.284, 10.055], [8.35, 8.027, 14.434], [4.936, 12.916, 13.576]]}}, "structure_relaxed_by_dft": {"cubic_cell_side_angstrom": 15.34, "positions_angstrom": {"Ge": [[3.484, 14.916, 14.87], [10.634, 13.351, 2.457], [14.378, 3.497, 2.463], [15.211, 3.545, 9.754], [3.933, 0.129, 9.867], [8.611, 11.001, 4.809], [2.678, 3.204, 2.735], [9.307, 3.641, 4.076], [14.654, 8.819, 14.362], [8.424, 7.118, 4.231], [10.998, 1.348, 1.273], [13.481, 10.664, 1.895]], "Sb": [[15.219, 7.096, 8.911], [8.342, 14.944, 9.08], [0.748, 1.155, 5.483], [0.494, 15.059, 11.119], [11.519, 7.407, 12.849], [1.279, 5.411, 5.409], [2.932, 8.803, 2.598], [12.682, 14.932, 7.59], [10.227, 13.665, 13.01], [9.334, 14.793, 4.489], [3.75, 11.722, 8.038], [9.945, 9.705, 1.265]], "Te": [[0.935, 1.296, 2.327], [12.269, 9.966, 7.929], [6.3, 13.354, 7.465], [14.317, 3.761, 5.237], [13.84, 8.656, 11.77], [3.349, 7.583, 11.708], [0.427, 3.135, 13.697], [11.811, 14.839, 10.816], [13.45, 6.318, 14.848], [4.909, 12.013, 1.108], [5.897, 10.34, 9.604], [7.156, 13.029, 3.994], [4.125, 10.873, 4.037], [4.086, 2.107, 14.473], [5.345, 7.716, 9.241], [7.784, 6.022, 11.942], [2.59, 1.89, 11.395], [0.956, 11.588, 14.412], [3.247, 3.271, 5.286], [1.187, 5.256, 2.094], [5.009, 2.804, 1.652], [8.501, 0.689, 0.851], [1.785, 5.002, 8.294], [1.803, 6.696, 13.901], [10.135, 1.73, 10.328], [4.4, 6.6, 3.522], [1.884, 9.981, 11.408], [8.712, 5.391, 2.249], [2.33, 13.971, 6.052], [13.705, 14.775, 4.881], [3.196, 13.024, 10.498], [14.382, 8.346, 2.699], [7.79, 10.75, 7.421], [14.587, 7.873, 6.23], [5.312, 5.151, 12.933], [10.243, 7.965, 8.135], [6.644, 10.153, 13.69], [11.383, 2.067, 3.793], [12.389, 10.438, 14.872], [10.925, 7.316, 5.157], [8.484, 2.183, 7.228], [0.371, 12.06, 1.879], [7.178, 6.27, 6.395], [15.162, 5.536, 12.285], [9.53, 9.011, 10.738], [15.334, 12.221, 5.007], [9.222, 0.943, 13.472], [12.221, 6.753, 2.074], [10.357, 13.339, 6.728], [8.093, 12.97, 11.238], [11.384, 4.909, 11.479], [10.174, 4.742, 6.331], [4.414, 0.362, 7.269], [1.633, 9.771, 8.642], [1.604, 9.715, 5.312], [12.519, 14.571, 1.044], [11.679, 11.256, 3.745], [6.317, 0.711, 10.986], [11.976, 3.301, 15.239], [0.005, 1.197, 8.373], [7.118, 2.405, 4.792], [7.909, 4.368, 9.538], [4.284, 9.097, 15.236], [13.09, 5.088, 8.841], [8.939, 12.29, 0.68], [9.676, 4.501, 13.851], [14.107, 12.556, 11.081], [3.276, 14.123, 2.019], [13.917, 1.509, 12.384], [5.292, 6.472, 0.097], [5.43, 3.284, 10.038], [7.428, 9.256, 3.124], [14.258, 12.563, 8.315], [1.0, 14.356, 14.024], [4.702, 7.586, 6.224], [10.921, 11.291, 10.048], [8.451, 8.339, 14.521], [5.353, 13.384, 13.949]]}}, "run_times": ["melt and quench on a learned NEP in LAMMPS, and an anneal on PET-MAD-S 1.6, 6 runs (97 to 103 atoms): 749 to 1,166 s each on 4 vCPUs (AMD EPYC).", "r²SCAN+rVV10 relaxation in VASP, 6 runs (97 to 103 atoms): 1,113 to 3,934 s each on 16 vCPUs (AMD EPYC, Intel Xeon).", "a step, with no result, 4 runs: 94 to 7,049 s each on 16 vCPUs (AMD EPYC, Intel Xeon).", "r²SCAN+rVV10 elastic constants in VASP, 6 runs (97 to 103 atoms): 988 to 2,369 s each on 16 vCPUs (AMD EPYC, Intel Xeon).", "HSE06 levels in VASP, 4 runs (97 to 103 atoms): 182 to 395 s each on 16 vCPUs (AMD EPYC, Intel Xeon).", "r²SCAN optical spectrum in VASP, 4 runs (97 to 103 atoms): 410 to 1,068 s each on 16 vCPUs (AMD EPYC, Intel Xeon)."]}